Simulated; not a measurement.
{"material": "amorphous SiO₂/largely crystalline HfO₂ with an oxide layer of 75% V and 25% Ca", "family": "dipole layers between amorphous silica and largely crystalline hafnia", "design": {"dopant": "Ca", "codopant": "V", "share": 75}, "added_cations_1e14_per_cm2": {"Ca": 1.81, "V": 5.44}, "method": "Learned potentials made this structure. NEP89 quenched the two films, and PET-MAD relaxed them, and then, with every mass set to 25 u, melted the middle of the stack at 5000 K, held it at 3200 K for 4.5 ps, cooled it to 1400 K in 9 ps and then to 100 K, and relaxed it. r²SCAN at 500 eV (PAW, Γ point, dipole correction) then relaxed it for up to 12 steps, towards 0.12 eV/Å. Atoms tagged 0 stayed where the potentials put them, and those tagged 2 moved as one body. The undoped stacks' and crystalline oxides' values were calculated beforehand in the DFT code, with the same PAW files. A threshold shift is the vacuum step of a blank, which is the same stack with a layer of HfO₂, less this stack's.", "check_against_measurements": "This method missed its check: for six elements, differences between mean shifts were 0.32 V off, where 0.25 was allowed and predicting no change gives 0.44. That supports a large change's direction, and not its size. The other quantities are unchecked. No measured shift was compared for Ca. No measured shift was compared for V.", "limits": "There is no silicon channel, gate metal or fixed charge, and the layer was put at the interface by hand. The potentials have no explicit long-range electrostatics. PET-MAD's energies favour large dipoles more than r²SCAN's do, so it probably exaggerates differences between layers. The slab's free faces can set its gap. The melt's height is fixed by an assumed volume for each oxide, which the added thickness mostly repeats.", "note": "This is one small glass. Its step scatters from glass to glass by 0.6 to 1.2 V, depending on the layer, so only the mean of many is a prediction. A state's shares are as the DFT code divides it among the atoms, and another division would give other shares.", "zero_of_the_shifts": "The blank only adds HfO₂ to HfO₂, which should shift nothing, yet its vacuum step lies 0.26 ± 0.05 V from that of the stack with no layer, for an unknown cause. So the zero of these shifts is unsure by about that much, and those from the blank were mostly more negative than the measured ones.", "threshold_shift_of_all_cells_V": {"mean": -0.392, "standard_error": 0.072, "cells": 125, "mean_from_the_stack_with_no_layer": -0.116}, "r2SCAN": {"vacuum_step_hafnia_less_silica_eV": -1.187, "slab_gap_eV": 2.027, "highest_filled_state_shares": {"Si": 0.04, "O": 0.94, "Hf": 0.0, "V": 0.0, "Ca": 0.02}, "lowest_empty_state_shares": {"Si": 0.0, "O": 0.26, "Hf": 0.01, "V": 0.73, "Ca": 0.0}, "threshold_shift_V": -0.341, "largest_force_left_eV_per_angstrom": 0.107, "dopants": {"Ca": {"effective_coordination_number": 5.48, "oxygen_bond_angstrom": 2.406, "share_of_its_oxygens_on_Si": 0.15, "share_of_its_oxygens_on_Hf": 0.69}, "V": {"effective_coordination_number": 3.81, "oxygen_bond_angstrom": 1.715, "share_of_its_oxygens_on_Si": 0.0, "share_of_its_oxygens_on_Hf": 0.76}}, "Si_O_Si_bridges": 47, "oxygens_on_one_Si": 2, "O_O_bonds": 0}, "structure_from_the_learned_potentials": {"cell_angstrom": [10.5, 10.5, 30.0], "elements": "Si O O O O O O O O O Si O Si O O Si Si Si O O O O Si O O O O O Si O O Si O O O Si Si O O O O O O O O Si O Si O O Si Si Si O Si Si Si Si O O Si O O Si O O O Si O O Si O O O Hf Hf Hf O O Hf Hf O O O O Hf O O O Hf O O Hf O O O Hf O O Hf Hf Hf O Hf O O O O Hf O Hf O O O Hf Hf O O O O Hf O Hf O Hf O O O O Hf O O O O O O O Hf O O O O Hf Hf O O O V O O O O O V O O Ca O O O V V O V O O V Ca O", "tags": "1011111110001011000010010010010011111100010010001011111110001100110001112112111111112222111212121212212112212222211121222121221212221121112112221111111111111111111111111", "positions_angstrom": [[6.698, 4.226, 11.755], [1.604, 3.578, 8.779], [8.993, 1.695, 9.664], [10.209, 3.627, 10.776], [7.545, 5.544, 12.107], [8.156, 9.738, 10.034], [5.722, 3.987, 13.016], [5.854, 4.558, 10.387], [5.613, 9.332, 10.624], [5.848, 6.997, 9.142], [1.526, 3.075, 7.246], [8.261, 9.441, 5.514], [9.174, 2.416, 11.079], [1.726, 1.472, 7.18], [9.838, 6.766, 12.069], [0.564, 7.753, 11.759], [8.939, 3.014, 6.161], [4.393, 4.19, 7.188], [9.164, 0.213, 7.638], [5.529, 4.785, 6.129], [3.999, 0.897, 10.738], [5.599, 0.946, 6.343], [9.341, 0.075, 6.02], [0.17, 9.206, 12.411], [7.541, 5.536, 7.699], [2.897, 3.779, 6.582], [3.825, 2.273, 13.064], [0.413, 10.182, 5.758], [8.28, 0.438, 8.958], [1.947, 7.19, 12.396], [4.138, 5.215, 8.42], [7.196, 8.347, 6.147], [1.698, 5.248, 10.763], [7.564, 8.133, 12.005], [0.807, 0.071, 10.262], [0.532, 0.206, 11.87], [1.499, 9.258, 9.586], [3.999, 3.849, 15.158], [1.435, 9.415, 7.998], [3.192, 10.084, 6.11], [8.231, 4.339, 5.457], [9.902, 1.35, 12.1], [5.116, 2.912, 7.884], [6.744, 0.899, 8.673], [8.383, 6.74, 9.887], [7.1, 5.345, 6.139], [7.702, 2.66, 7.184], [7.386, 6.855, 8.643], [3.01, 9.082, 10.132], [7.171, 6.848, 5.459], [1.258, 3.771, 10.334], [4.954, 5.759, 9.716], [3.034, 1.586, 11.848], [7.759, 3.012, 11.587], [4.329, 10.005, 9.951], [8.332, 6.784, 11.503], [7.082, 9.56, 11.273], [1.708, 10.411, 6.742], [7.702, 8.119, 7.676], [9.097, 1.572, 5.369], [4.203, 3.771, 13.558], [3.238, 4.906, 12.915], [4.488, 10.1, 8.339], [6.295, 1.896, 7.481], [0.705, 7.968, 10.148], [1.966, 0.57, 12.54], [5.653, 8.899, 6.164], [4.717, 10.113, 6.73], [10.487, 3.394, 6.672], [2.168, 2.718, 11.12], [2.756, 5.926, 11.771], [4.022, 6.376, 10.873], [4.641, 5.985, 24.631], [9.102, 9.125, 20.181], [4.886, 6.132, 19.373], [6.08, 9.488, 23.104], [7.438, 4.365, 20.508], [7.55, 7.835, 16.137], [6.239, 2.628, 16.786], [5.019, 2.219, 19.476], [2.233, 7.516, 20.54], [6.36, 2.493, 20.949], [1.31, 7.796, 18.838], [6.209, 5.99, 21.011], [2.199, 5.987, 24.58], [0.83, 2.488, 23.099], [9.892, 9.487, 24.631], [4.965, 0.738, 22.813], [1.022, 5.934, 20.978], [4.763, 4.191, 16.925], [6.462, 9.409, 20.936], [10.214, 7.738, 22.816], [5.356, 9.396, 19.278], [4.966, 7.736, 22.817], [6.502, 7.601, 18.996], [10.215, 4.238, 22.815], [2.672, 1.046, 16.708], [2.199, 2.488, 24.572], [6.27, 0.708, 18.55], [8.746, 4.236, 24.208], [6.083, 2.487, 23.109], [0.184, 9.347, 18.957], [9.892, 5.987, 24.63], [7.824, 7.621, 20.512], [8.786, 3.152, 15.06], [4.965, 4.236, 22.816], [2.241, 0.735, 22.617], [10.215, 10.098, 17.051], [0.831, 5.988, 23.105], [2.2, 9.491, 24.577], [3.493, 4.235, 24.205], [7.45, 2.49, 24.587], [7.493, 4.233, 22.624], [8.922, 2.981, 20.288], [2.211, 4.338, 20.335], [9.573, 1.584, 15.94], [7.493, 0.743, 22.624], [3.486, 4.82, 18.563], [7.492, 7.737, 22.623], [4.64, 9.486, 24.628], [3.493, 0.736, 24.202], [1.038, 2.587, 20.995], [6.08, 5.986, 23.106], [8.842, 5.385, 17.078], [3.494, 7.736, 24.206], [7.45, 9.491, 24.577], [0.006, 0.872, 19.64], [2.243, 4.239, 22.618], [1.375, 9.486, 20.87], [8.745, 7.737, 24.207], [9.894, 2.486, 24.628], [10.214, 0.737, 22.813], [4.911, 6.346, 17.174], [4.636, 0.735, 15.854], [4.641, 2.485, 24.631], [4.145, 0.37, 20.025], [3.429, 2.683, 20.53], [2.171, 0.906, 20.445], [7.45, 5.988, 24.579], [5.984, 4.224, 18.972], [9.277, 2.25, 17.802], [2.243, 7.737, 22.622], [0.83, 9.487, 23.103], [8.746, 0.737, 24.207], [3.852, 2.406, 17.718], [9.387, 7.792, 17.995], [3.959, 8.011, 19.553], [8.114, 4.702, 15.556], [8.648, 5.935, 14.638], [7.551, 0.493, 15.875], [3.522, 5.881, 20.82], [0.849, 3.75, 18.811], [10.391, 7.755, 15.568], [5.73, 7.717, 16.395], [5.292, 7.941, 14.876], [2.007, 9.782, 15.629], [7.615, 9.384, 14.153], [9.904, 10.445, 14.592], [8.668, 5.872, 20.239], [2.067, 0.244, 18.409], [6.101, 0.977, 16.674], [9.048, 7.057, 16.584], [6.463, 4.9, 15.775], [0.371, 9.442, 15.588], [5.346, 9.19, 17.194], [1.034, 1.895, 16.041], [10.203, 2.578, 19.232], [8.089, 0.688, 20.514], [7.127, 0.093, 12.454]]}, "structure_after_r2SCAN": {"cell_angstrom": [10.5, 10.5, 30.0], "elements": "Si O O O O O O O O O Si O Si O O Si Si Si O O O O Si O O O O O Si O O Si O O O Si Si O O O O O O O O Si O Si O O Si Si Si O Si Si Si Si O O Si O O Si O O O Si O O Si O O O Hf Hf Hf O O Hf Hf O O O O Hf O O O Hf O O Hf O O O Hf O O Hf Hf Hf O Hf O O O O Hf O Hf O O O Hf Hf O O O O Hf O Hf O Hf O O O O Hf O O O O O O O Hf O O O O Hf Hf O O O V O O O O O V O O Ca O O O V V O V O O V Ca O", "tags": "1011111110001011000010010010010011111100010010001011111110001100110001112112111111112222111212121212212112212222211121222121221212221121112112221111111111111111111111111", "positions_angstrom": [[6.78, 4.251, 11.713], [1.604, 3.578, 8.779], [9.01, 1.686, 9.665], [10.28, 3.599, 10.788], [7.614, 5.558, 12.142], [8.184, 9.72, 10.007], [5.777, 3.976, 12.931], [5.948, 4.581, 10.34], [5.662, 9.344, 10.642], [5.848, 6.997, 9.142], [1.526, 3.075, 7.246], [8.261, 9.441, 5.514], [9.227, 2.405, 11.072], [1.726, 1.472, 7.18], [9.902, 6.763, 12.017], [0.615, 7.766, 11.749], [8.939, 3.014, 6.161], [4.393, 4.19, 7.188], [9.164, 0.213, 7.638], [5.529, 4.785, 6.129], [4.095, 0.919, 10.787], [5.599, 0.946, 6.343], [9.341, 0.075, 6.02], [0.184, 9.22, 12.401], [7.541, 5.536, 7.699], [2.897, 3.779, 6.582], [3.827, 2.328, 13.149], [0.413, 10.182, 5.758], [8.28, 0.438, 8.958], [1.995, 7.212, 12.405], [4.138, 5.215, 8.42], [7.196, 8.347, 6.147], [1.75, 5.234, 10.812], [7.651, 8.155, 11.999], [0.855, 0.09, 10.259], [0.599, 0.219, 11.865], [1.549, 9.279, 9.582], [4.38, 3.978, 15.195], [1.435, 9.415, 7.998], [3.192, 10.084, 6.11], [8.231, 4.339, 5.457], [9.953, 1.344, 12.106], [5.116, 2.912, 7.884], [6.744, 0.899, 8.673], [8.388, 6.72, 9.881], [7.1, 5.345, 6.139], [7.702, 2.66, 7.184], [7.386, 6.855, 8.643], [3.054, 9.121, 10.15], [7.171, 6.848, 5.459], [1.319, 3.765, 10.344], [4.978, 5.748, 9.708], [3.114, 1.614, 11.882], [7.83, 3.033, 11.576], [4.384, 10.029, 9.965], [8.382, 6.796, 11.497], [7.139, 9.564, 11.274], [1.708, 10.411, 6.742], [7.702, 8.119, 7.676], [9.097, 1.572, 5.369], [4.314, 3.821, 13.581], [3.297, 4.953, 13.001], [4.488, 10.1, 8.339], [6.295, 1.896, 7.481], [0.77, 7.982, 10.146], [2.037, 0.574, 12.524], [5.653, 8.899, 6.164], [4.717, 10.113, 6.73], [10.487, 3.394, 6.672], [2.272, 2.731, 11.104], [2.804, 5.927, 11.814], [4.069, 6.337, 10.898], [5.301, 6.303, 24.61], [9.74, 9.439, 20.182], [5.545, 6.428, 19.327], [6.74, 9.806, 23.084], [8.093, 4.68, 20.484], [8.255, 8.164, 16.179], [6.918, 2.964, 16.71], [5.673, 2.542, 19.46], [2.898, 7.834, 20.515], [7.018, 2.804, 20.932], [1.99, 8.137, 18.808], [6.861, 6.31, 20.976], [2.859, 6.305, 24.559], [1.489, 2.806, 23.078], [10.552, 9.805, 24.61], [5.625, 1.056, 22.792], [1.692, 6.249, 20.944], [5.384, 4.472, 16.834], [7.106, 9.716, 20.906], [10.874, 8.056, 22.796], [5.997, 9.713, 19.254], [5.626, 8.054, 22.797], [7.154, 7.914, 18.945], [10.875, 4.556, 22.794], [3.335, 1.367, 16.66], [2.859, 2.806, 24.552], [6.919, 1.027, 18.506], [9.405, 4.554, 24.187], [6.742, 2.805, 23.089], [0.826, 9.655, 18.968], [10.552, 6.305, 24.61], [8.457, 7.926, 20.483], [9.441, 3.45, 15.038], [5.625, 4.554, 22.796], [2.901, 1.053, 22.597], [10.836, 10.37, 17.065], [1.49, 6.306, 23.084], [2.859, 9.809, 24.557], [4.153, 4.553, 24.184], [8.11, 2.808, 24.566], [8.153, 4.551, 22.603], [9.571, 3.301, 20.237], [2.868, 4.651, 20.301], [10.219, 1.866, 15.908], [8.153, 1.061, 22.603], [4.154, 5.1, 18.522], [8.152, 8.055, 22.602], [5.3, 9.804, 24.608], [4.153, 1.054, 24.182], [1.676, 2.907, 20.955], [6.739, 6.304, 23.086], [9.386, 5.651, 17.041], [4.154, 8.054, 24.186], [8.11, 9.809, 24.557], [0.654, 1.178, 19.624], [2.903, 4.557, 22.598], [2.028, 9.8, 20.849], [9.404, 8.055, 24.186], [10.553, 2.804, 24.607], [10.874, 1.055, 22.792], [5.596, 6.625, 17.12], [5.31, 1.024, 15.805], [5.3, 2.803, 24.611], [4.796, 0.684, 20.01], [4.084, 2.997, 20.511], [2.835, 1.224, 20.422], [8.11, 6.306, 24.559], [6.655, 4.524, 18.942], [9.959, 2.52, 17.772], [2.902, 8.055, 22.602], [1.49, 9.805, 23.082], [9.405, 1.055, 24.187], [4.563, 2.684, 17.689], [10.047, 7.997, 18.072], [4.622, 8.316, 19.534], [8.706, 4.991, 15.48], [9.265, 6.219, 14.584], [8.198, 0.786, 15.835], [4.186, 6.185, 20.773], [1.529, 4.038, 18.764], [11.076, 7.998, 15.626], [6.434, 8.018, 16.4], [6.06, 8.254, 14.861], [2.662, 10.064, 15.673], [8.154, 9.607, 14.068], [10.576, 10.678, 14.597], [9.318, 6.185, 20.233], [2.729, 0.614, 18.372], [6.758, 1.303, 16.634], [9.721, 7.326, 16.632], [7.028, 5.179, 15.607], [1.029, 9.702, 15.624], [5.969, 9.476, 17.172], [1.675, 2.163, 15.986], [10.873, 2.883, 19.206], [8.742, 1.016, 20.5], [7.27, 0.132, 12.416]]}, "run_times": ["melt and quench of 2 cells with the learned potential PET-MAD, 64 runs (169 atoms): 3,159 to 12,857 s each on 4 vCPUs (AMD EPYC, Intel Xeon).", "r²SCAN relaxation, 128 runs (169 atoms): 112 to 1,063 s each on 16 vCPUs (AMD EPYC, Intel Xeon).", "HSE06 single point, 4 runs (169 atoms): 953 to 1,256 s each on 16 vCPUs (AMD EPYC, Intel Xeon)."]}